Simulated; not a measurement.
{"formula": "Rb2MnCl4", "space_group": "I4/mmm", "property": "effective masses", "method": {"name": "r²SCAN+U+rVV10 without spin–orbit coupling or phonons, as the bare bands' conductivity masses, averaged over each edge's carriers at 300 K", "program": "The DFT code and BoltzTraP2 26.3.1"}, "notes": ["A carrier's mass is the harmonic mean over directions.", "The distance to the next band is the least at one k-point, among the states within 0.1 eV of the edge.", "The masses are averaged over magnetic domains.", "The moments are held in their order, which a real crystal may have lost at 300 K. Another order, even of nearly the same energy, can halve or double a heavy mass.", "These masses can depend strongly on the U, and with the same U two codes differed by a quarter in one of our tests. Real carriers in such a crystal may hop as small polarons, which are left out.", "The remaining notes are on the crystal's structure and ground state.", "In our tests on five chlorides and bromides, the gap in r²SCAN with a U was up to 1.5 eV too narrow.", "r²SCAN+U+rVV10 can choose the wrong magnetic order, or give one to a crystal that really has none."], "caution": "Some of these results are doubtful; see the notes after them.", "values": {"electron_mass_mₑ": 5.4, "electron_masses_by_direction_mₑ": {"in the ab plane": 3.8, "along c": 43}, "electron_density_of_states_mass_mₑ": 6.6, "effective_density_of_conduction_states_at_300_K_per_cm3": 4.2e+20, "distance_to_the_next_conduction_band_of_its_spin_eV": 0.01, "hole_mass_mₑ": 5.3, "hole_masses_by_direction_mₑ": {"in the ab plane": 6.3, "along c": 4.1}, "hole_density_of_states_mass_mₑ": 4.5, "effective_density_of_valence_states_at_300_K_per_cm3": 2.4e+20, "distance_to_the_next_valence_band_of_its_spin_eV": 0.21}, "structure": {"cell": {"a": 5.015, "c": 16.096}, "sites": [["Rb", "4e", 0, 0, 0.3582], ["Mn", "2a", 0, 0, 0], ["Cl", "4c", 0, 0.5, 0], ["Cl", "4e", 0, 0, 0.1576]], "relaxed_in": "r²SCAN+U+rVV10 (U = 1.7 eV on Mn)", "starting_structure": "a measured one from the Crystallography Open Database"}, "ground_state": {"method": "r²SCAN+U+rVV10", "program": "dft", "energy_above_hull_meV_per_atom": 0, "magnetic_order": "antiferromagnetic"}, "notes_on_the_results": {"notes": ["The magnetic cell is twice as large as the crystal's primitive cell. That folds the bands, so the next band can be the same one, brought from another wavevector.", "The remaining notes are on the crystal's structure and ground state.", "Only estimates put some other structures of this formula higher, so one may still be lower. They rest on stored DFT results in the DFT code's r²SCAN+U, shifted by a fit to the scale of the DFT code's r²SCAN+U+rVV10. Only the shift depends on structures that a learned potential relaxed."], "on_the_method": {"known_error": "We have no test on magnets or on bands as narrow as its electrons' and holes', whose masses depend strongly on the functional and the U, and whose real carriers often hop as small polarons."}}, "run_times": {"this_property": ["r²SCAN+U+rVV10 single point with band energies, 6 runs (14 atoms, 120 k-points, spin-polarised): from 13 s (bands at 32 k-points) to 38 s (bands at 320 k-points) on 16 vCPUs (AMD EPYC), summing to 2.8 min.", "BoltzTraP2, band interpolation and Boltzmann transport (14 atoms, 14 bands, 525 irreducible k-points): 16 s on 4 vCPUs (Intel Xeon).", "Together these used 45 vCPU-minutes."]}}